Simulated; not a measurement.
{"formula": "Cs6UO6", "space_group": "R-3", "property": "refractive index and optical absorption", "method": {"name": "r²SCAN with spin–orbit coupling, by independent particles, with the shift that would give HSE06's gap without the coupling, and without excitons, local fields or phonons", "program": "dft", "known_error": "In our tests it missed 15 measured gaps of compounds of Tl, Pb or Bi by 0.4 eV on average, mostly too low, and eight refractive indices were 4% too high."}, "notes": ["Each transition is smeared by 0.1 eV, which limits how well an onset is placed.", "The remaining notes are on the crystal's structure and ground state.", "Where empty 5f levels set the gap, that in r²SCAN+rVV10 can be far narrower than a hybrid functional's, and we haven't tested it against measurement.", "With spin–orbit coupling a gap in r²SCAN+rVV10 is usually too narrow, so it needn't be nearer the real one than the gap without."], "caution": "Some of these results are doubtful; see the notes after them.", "values": {"refractive_index_at_long_wavelengths": 1.86, "electronic_permittivity": 3.46, "refractive_index_at_589_nm": 1.9, "refractive_index_at_589_nm_by_polarisation": {"across c": 1.91, "along c": 1.89}, "birefringence_at_long_wavelengths": 0.015, "birefringence_at_589_nm": 0.019, "abbe_number": 30, "onset_of_direct_absorption_at_1_per_μm_eV": 4.13, "onset_above_band_gap_eV": 0.75, "onset_of_direct_absorption_at_10_per_μm_eV": 4.88, "direct_absorption_at_589_nm_per_μm": 0, "efficiency_of_an_ideal_solar_cell_0.5_μm_thick_by_direct_absorption_percent": 0.1}, "structure": {"cell": {"a": 10.618, "c": 9.677}, "sites": [["Cs", "18f", 0.0454, 0.2443, 0.6669], ["U", "3a", 0, 0, 0], ["O", "18f", 0.0292, 0.1752, 0.1251]], "relaxed_in": "r²SCAN+rVV10", "starting_structure": "a guess, made by putting other elements into another crystal's structure, and relaxing or resizing it with learned potentials"}, "ground_state": {"method": "r²SCAN+rVV10", "program": "dft", "energy_above_hull_meV_per_atom": 0, "magnetic_order": "none"}, "notes_on_the_results": {"notes": ["Every transition is moved up by 1.33 eV, which without the coupling would make the least direct gap 3.93 eV, as in HSE06. The coupling narrows r²SCAN's least direct gap by 0.28 eV, to 2.31 eV, which the shift makes 3.65 eV. It narrows r²SCAN's band gap by 0.27 eV, and the same change turns the 3.65 eV in HSE06 into 3.38 eV.", "Direct absorption that is under 1 per μm, but can still matter in a thick piece, begins at the least direct gap of 3.65 eV.", "The polarisations' onsets lie close together: their spread, from where one reaches 1 per μm to where all do, is 0.02 eV.", "Up to 11 eV, the mean ε₂, smoothed by 0.1 eV, has peaks of 0.55 at 4.4 eV, 2.4 at 5.3 eV, 3.3 at 7.3 eV and 3.1 at 8.6 eV.", "Without the coupling, by the same functional and shift, absorption would reach 1 per μm at 4.41 eV, which is 0.76 eV above its band gap of 3.65 eV; the spread between polarisations would be 0.13 eV; the index at 589 nm would be 1.90; the Abbe number would be 30.0; a film's efficiency would be 0.0%.", "With an empty 5f shell, the real absorption can begin far under HSE06's gap. UO₃'s begins about 1 eV under it (Wei et al., Chem. Sci. 16, 6744, 2025), and uranyl salts absorb from 2.5 eV (Skrodzki et al., Sci. Rep. 8, 11629, 2018), though our HSE06 gives UO₂F₂ a gap of 5.0 eV. r²SCAN misplaces the f levels of uranium, so the transitions from or to them are unreliable."]}, "run_times": {"this_property": ["r²SCAN single point, 2 runs (13 atoms): 14 s (54 k-points) and 29 s (144 k-points) on 4 vCPUs (Intel Xeon).", "r²SCAN single point with band energies, 2 runs (13 atoms, 54 k-points): 19 s (bands at 18 k-points) and 25 s (bands at 32 k-points) on 4 vCPUs (Intel Xeon).", "HSE06 single point with band energies (13 atoms, 54 k-points, bands at 2 k-points): 62 s on 16 vCPUs (AMD EPYC).", "r²SCAN+SOC single point with band energies (13 atoms, 54 k-points, with a search for the band edges over many further k-points): 10 s on 16 vCPUs (Intel Xeon).", "r²SCAN+SOC single point with independent-particle optics (13 atoms, 4×4×4 k-mesh, 12×12×12 k-mesh for the optics, 140 empty bands): 88 min on 16 vCPUs (Intel Xeon).", "r²SCAN single point with independent-particle optics (13 atoms, 4×4×4 k-mesh, 12×12×12 k-mesh for the optics, 122 bands): 92 s on 16 vCPUs (Intel Xeon).", "r²SCAN single point with independent-particle optics (13 atoms, 4×4×4 k-mesh, 122 bands, k·p interpolation between the k-points): 65 s on 4 vCPUs (Intel Xeon).", "Together these used 24 vCPU-hours."]}}